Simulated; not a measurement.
{"series": "Core levels of the products of the adsorption of chlorinating gases on bare Ta(110)", "what_changes": "the gas", "about": "These values are gathered from the members' own records, and the series may have further members that aren't given here. A pair of members is compared in the methods that have both. The methods disagree on it if two put it in opposite orders, each by more than any stated margin, and it's otherwise too close to tell if one is within that margin. Signs are counted likewise. A percentage is null where the mean size is within the margin. Agreement between methods doesn't show that they're right.", "quantities": [{"quantity": "Cl 2p3/2 binding energy from the Fermi level, in eV", "methods_and_checks": ["Plane-wave PAW DFT in VASP 6.6.1, as the difference of total energies with and without a core hole, corrected on a surface for the hole's periodic images. Each functional takes the same structure, which r²SCAN+rVV10 in our DFT code relaxed, mostly from a learned potential's proposal. Each element's binding energies are tied to one measured line, so the functionals' agreement on their size shows little, and it's their changes between members that test them. The runs have a frozen core, and on our test molecules r²SCAN's 2p shifts of Al, Si, P and S were on average 6 to 7% larger than all-electron PySCF's, by up to 0.6 eV, and some metals' were off by as large a share or more. A small shift whose initial- and final-state parts nearly cancel can be off by a larger one. A member with unlike atoms of an element gives the sort that its note names. Unless the quantity names an element, that atom can be of another element from one member to the next, as the one that binds comes first. Outside metals each face has its own zero, its vacuum level, so a change of binding energy between faces includes that of their potentials, and spectra wouldn't show it as it stands. Members can differ in their site and coverage, and their own records have the known errors."], "members": [{"member": "HCl", "note": "2p3/2 of Cl, bonded to 3 Ta of the surface", "r²SCAN": 199.79, "RPBE": 199.8, "PBEsol": 199.82}, {"member": "Cl2", "note": "2p3/2 of Cl, bonded to 3 Ta of the surface", "r²SCAN": 199.72, "RPBE": 199.74, "PBEsol": 199.75}, {"member": "BCl3", "note": "2p3/2 of Cl, bonded to 3 Ta of the surface; its sort is unchecked against measurements", "r²SCAN": 199.62, "RPBE": 199.65, "PBEsol": 199.67}], "agreement": {"margin": 0.1, "all methods": {"on_each_member's_sign": {"agree": 3, "disagree": 0}, "on_each_pair's_order": {"agree": 1, "disagree": 0, "too_close_to_tell": 2}}, "RPBE against r²SCAN": {"on_each_member's_sign": {"agree": 3, "disagree": 0}, "on_each_pair's_order": {"agree": 1, "disagree": 0, "too_close_to_tell": 2}, "mean_difference": 0.02, "mean_absolute_difference_as_percent_of_the_mean_size": 0.0, "mean_absolute_difference_in_changes_between_members_as_percent_of_their_mean_size": 11.8}, "PBEsol against r²SCAN": {"on_each_member's_sign": {"agree": 3, "disagree": 0}, "on_each_pair's_order": {"agree": 1, "disagree": 0, "too_close_to_tell": 2}, "mean_difference": 0.0367, "mean_absolute_difference_as_percent_of_the_mean_size": 0.0, "mean_absolute_difference_in_changes_between_members_as_percent_of_their_mean_size": 11.8}}}, {"quantity": "shift of the named atom's line from the free molecule's, in eV", "methods_and_checks": ["Plane-wave PAW DFT in VASP 6.6.1, as the difference of total energies with and without a core hole, corrected on a surface for the hole's periodic images. Each functional takes the same structure, which r²SCAN+rVV10 in our DFT code relaxed, mostly from a learned potential's proposal. Each element's binding energies are tied to one measured line, so the functionals' agreement on their size shows little, and it's their changes between members that test them. The runs have a frozen core, and on our test molecules r²SCAN's 2p shifts of Al, Si, P and S were on average 6 to 7% larger than all-electron PySCF's, by up to 0.6 eV, and some metals' were off by as large a share or more. A small shift whose initial- and final-state parts nearly cancel can be off by a larger one. A member with unlike atoms of an element gives the sort that its note names. Unless the quantity names an element, that atom can be of another element from one member to the next, as the one that binds comes first. Outside metals each face has its own zero, its vacuum level, so a change of binding energy between faces includes that of their potentials, and spectra wouldn't show it as it stands. Members can differ in their site and coverage, and their own records have the known errors."], "members": [{"member": "HCl", "note": "2p3/2 of Cl, bonded to 3 Ta of the surface; counted from free HCl's Cl bonded to H", "r²SCAN": -2.71, "RPBE": -2.93, "PBEsol": -2.69}, {"member": "Cl2", "note": "2p3/2 of Cl, bonded to 3 Ta of the surface; counted from free Cl2's Cl bonded to Cl", "r²SCAN": -3.31, "RPBE": -3.44, "PBEsol": -3.27}, {"member": "BCl3", "note": "1s of B in BCl, bonded to Cl, and to 4 Ta of the surface; counted from free BCl3's B bonded to 3 Cl; its sort is unchecked against measurements", "r²SCAN": -7.09, "RPBE": -6.87, "PBEsol": -6.57}], "agreement": {"margin": 0.1, "all methods": {"on_each_member's_sign": {"agree": 3, "disagree": 0}, "on_each_pair's_order": {"agree": 3, "disagree": 0}}, "RPBE against r²SCAN": {"on_each_member's_sign": {"agree": 3, "disagree": 0}, "on_each_pair's_order": {"agree": 3, "disagree": 0}, "mean_difference": -0.0433, "mean_absolute_difference_as_percent_of_the_mean_size": 4.3, "mean_absolute_difference_in_changes_between_members_as_percent_of_their_mean_size": 10.0}, "PBEsol against r²SCAN": {"on_each_member's_sign": {"agree": 3, "disagree": 0}, "on_each_pair's_order": {"agree": 3, "disagree": 0}, "mean_difference": 0.193, "mean_absolute_difference_as_percent_of_the_mean_size": 4.4, "mean_absolute_difference_in_changes_between_members_as_percent_of_their_mean_size": 11.4}}}, {"quantity": "shift from the substrate's own line, of a surface atom that the species has changed, in eV", "methods_and_checks": ["Plane-wave PAW DFT in VASP 6.6.1, as the difference of total energies with and without a core hole, corrected on a surface for the hole's periodic images. Each functional takes the same structure, which r²SCAN+rVV10 in our DFT code relaxed, mostly from a learned potential's proposal. Each element's binding energies are tied to one measured line, so the functionals' agreement on their size shows little, and it's their changes between members that test them. The runs have a frozen core, and on our test molecules r²SCAN's 2p shifts of Al, Si, P and S were on average 6 to 7% larger than all-electron PySCF's, by up to 0.6 eV, and some metals' were off by as large a share or more. A small shift whose initial- and final-state parts nearly cancel can be off by a larger one. A member with unlike atoms of an element gives the sort that its note names. Unless the quantity names an element, that atom can be of another element from one member to the next, as the one that binds comes first. Outside metals each face has its own zero, its vacuum level, so a change of binding energy between faces includes that of their potentials, and spectra wouldn't show it as it stands. Members can differ in their site and coverage, and their own records have the known errors."], "members": [{"member": "HCl", "note": "4f7/2 of surface Ta bonded to 10 Ta, and to Cl of the species", "r²SCAN": 0.51, "RPBE": 0.47, "PBEsol": 0.48}, {"member": "Cl2", "note": "4f7/2 of surface Ta bonded to 10 Ta, and to Cl of the species", "r²SCAN": 0.5, "RPBE": 0.46, "PBEsol": 0.47}, {"member": "BCl3", "note": "4f7/2 of surface Ta bonded to 10 Ta, and to B and Cl of the species; the mean of 1 at 0.28 and 1 at 0.57 in r²SCAN; its sort is unchecked against measurements", "r²SCAN": 0.42, "RPBE": 0.39, "PBEsol": 0.39}], "agreement": {"margin": 0.1, "all methods": {"on_each_member's_sign": {"agree": 3, "disagree": 0}, "on_each_pair's_order": {"agree": 0, "disagree": 0, "too_close_to_tell": 3}}, "RPBE against r²SCAN": {"on_each_member's_sign": {"agree": 3, "disagree": 0}, "on_each_pair's_order": {"agree": 0, "disagree": 0, "too_close_to_tell": 3}, "mean_difference": -0.0367, "mean_absolute_difference_as_percent_of_the_mean_size": 7.7, "mean_absolute_difference_in_changes_between_members_as_percent_of_their_mean_size": null}, "PBEsol against r²SCAN": {"on_each_member's_sign": {"agree": 3, "disagree": 0}, "on_each_pair's_order": {"agree": 0, "disagree": 0, "too_close_to_tell": 3}, "mean_difference": -0.03, "mean_absolute_difference_as_percent_of_the_mean_size": 6.3, "mean_absolute_difference_in_changes_between_members_as_percent_of_their_mean_size": null}}}]}